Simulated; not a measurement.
{"defect": "Ge in place of Si", "place": "2.2 Å into the amorphous SiO₂ from interface 1, strained Si₀.₇₅Ge₀.₂₅(001) under SiO₂", "stack": "SiO₂ on strained Si₀.₇₅Ge₀.₂₅(001)", "series": ["Ge on the Si site of amorphous SiO₂ in a stack of SiO₂ on strained Si₀.₇₅Ge₀.₂₅(001), by its depth at interface 1, strained Si₀.₇₅Ge₀.₂₅(001) under SiO₂"], "model": "The clean cell has 208 atoms and is 10.9 × 10.9 Å in the plane. It repeats 18 Å of Si₀.₇₅Ge₀.₂₅ and 12 Å of amorphous SiO₂, with no vacuum. In the plane the Si₀.₇₅Ge₀.₂₅ has r²SCAN's lattice constant of Si (a = 5.444 Å). The alloy is ordered, but its atoms that bond to the film's anions are all Si, and so are those that bear H. Its band edges are those of a 16-atom cell of another order, which in r²SCAN lay within 0.06 eV (about 10% of the gap) of the mean of six random 64-atom ones. The film is one small, fully bonded network of about 2.2 g/cm³, which stands in for the glass. The channel's atoms with one, two and three bonds to O number 2, 5 and 2 at interface 1, and 2, 5 and 0 at interface 2. The cell has the bonds of a model of SiO₂ on Si(001). That is one of 48 networks that were annealed by switching bonds under a model of springs, with six H atoms on chosen sorts of site. The learned potential PET-MAD relaxed the lowest, and r²SCAN chose among eight for a low energy, a clean gap, a small field in the channel and a usual density. The cell was aged until 47 anneals and pushes with PET-MAD proposed nothing that r²SCAN put 0.01 eV lower. r²SCAN then relaxed its atoms and its period. A real interface has many local structures, and this is only one. The disorder of so small a cell leaves a built-in field of about 0.5 V/nm in the film, in HSE06, which shifts its levels with depth. The alloy's order has two planes of pure Si and two of half Ge in turn, which a trend with depth will follow. The three planes beside interface 2 have no Ge.", "method": "Plane-wave PAW DFT in our DFT code, with waves that fade out about a cutoff of 510 eV and end at 561, the one k-point (¼, ¼, ¼) and 0.01 eV of Gaussian smearing. The meta-GGA r²SCAN and the screened hybrid HSE06 each relaxed all the atoms, at a fixed lattice. The learned potential PET-MAD, which knows no charge, relaxed 48 starts near this site and proposed 14 forms. Rough neutral single points, and then the relaxed states' orbitals, suggested which charges could be stable with the Fermi level between about -1.6 and 2.5 eV on HSE06's scale below. No charge past ±4 was tried, nor past ±2 in a cell that differs from the clean one only by an O atom or an added H. r²SCAN relaxed the likeliest forms, and some that were built by rule, with the charge 0, −1 or −2. In each charge that it held, it also relaxed any new form among the lowest two that another learned potential found from those forms and 32 or more distortions. That search had two rounds, whose starts and forms are counted together, repeats included. The second had more and other distortions, and handed up to twice as many forms to r²SCAN. HSE06 relaxed the lowest of them and further starts, with the charge 0. Each charge's lowest state was then solved again, in every functional, with a free spin and a search for lower electronic states. A charge counts only if it stays at the defect. Its periodic images are removed by this study's own solution of Komsa and Pasquarello's model, with a Gaussian charge and a fitted dipole between layers of calculated permittivity, lined up at the far atoms. As a check, HSE06 relaxed each state again in a cell of twice the area, without that search. A layer's band edges are calculated apart, in the same functional on a k-mesh, and lined up by the potential at its inner atoms. They are the bulk material's, and lack a thin layer's confinement, though a monolayer's are those of the lone sheet. A crystal's have r²SCAN's shift from spin–orbit coupling, which nothing else has, and a glass's lie in the tails of its bands. No energy has vibrations or temperature.", "known_errors": "Against 10 measured levels of dangling bonds at Si and SiC under SiO₂, HSE06 was 0.58 eV off on average (28% of the gap). That failed our check, as it did no better between like cases than predicting no change. On Si its +1/0 levels were on average 0.31 eV too low (28%), and its 0/−1 levels 0.13 eV too high (12%). On SiC those of a C adatom over a second-layer C, which may not be the measured centre, were 2.01 eV too high (62%). Against 46 measured levels of main-group defects in bulk crystals, placed in the middle of such stacks' channels, HSE06 gave a value for 43, and was 0.13 eV off on average (7% of the gap). That missed our marks, but beat predicting no change between like cases. Against 24 measured levels of transition metals placed likewise, HSE06 was 0.18 eV off on average (13% of the gap). That passed our check. Against 9 measured levels in insulators, which are less surely assigned, HSE06 gave a value for 7, and was 0.54 eV off on average (8% of the insulator's calculated gap), mostly too low. That missed our marks, but beat predicting no change between like cases. Against 36 measured valence offsets at insulators, HSE06 was 0.73 eV off on average (36% of their size), mostly too low. That missed our marks, but beat predicting no change between like cases. HSE06's isotropic hyperfine couplings were a median of 22% from 9 measured ones. That missed our marks, but beat predicting no change between like cases. A 4×4 k-mesh moved r²SCAN's formation energies of seven defects by up to 0.03 eV (about 1%) in a stack on Si that is 12 Å wide, and a Si vacancy's by 0.18 eV (about 5%) in one of 11 Å. The search for forms had one round unless the method says two, and it can miss a lower one, above all in a glass. After one round, a harder search put some charge over 0.1 eV lower in r²SCAN in 18 of 70 random defects, by 0.55 eV on average (19% of those formation energies) and up to 1.3. After two, a third round did so in 8 of 50 others, by 0.47 eV on average (23% of those formation energies) and up to 1.0. A state with fewer than two unpaired electrons had our DFT code's light search for lower electronic states, and its standard one lowered none of 180 such states. In 139 defects, VASP's r²SCAN levels on the same structures differed by 0.02 eV on average (0.8% of the first layer's HSE06 gap).", "notes": ["Other charges were tried only in r²SCAN, which gave none that HSE06 took up. This cell can't show a shallow level.", "The defect may have further levels in its own layer's wider gap, since a charge whose orbital lies in the bands of Si₀.₇₅Ge₀.₂₅ can't be kept on it here."], "conventions": "Edges, levels and orbitals count from each functional's own valence edge of Si₀.₇₅Ge₀.₂₅, where that layer comes nearest to the defect. A formation energy has the Fermi level there, and exchanges atoms with Ge and Si. A solid element has its r²SCAN structure, a dense k-mesh, and no spin unless it's Cr, Mn, Fe, Co or Ni. Atoms keep their numbers in the clean stack. The near atoms' places count from the defect's centre, with z across the layers. Each is at its periodic image nearest that, so a bond may cross the cell's edge. An IAO charge is an atom's charge in our DFT code's intrinsic atomic orbitals.", "the_site_in_the_clean_stack_in_HSE06": {"atoms": [{"atom": "Si138", "bonds_angstrom": ["O 1.602", "O 1.610", "O 1.625", "O 1.630"], "bond_angles_degrees": [106.1, 106.6, 106.7, 109.9, 113.0, 114.7], "iao_charge": 1.84}]}, "band_edges_eV": {"HSE06": {"Si₀.₇₅Ge₀.₂₅": {"valence": 0.0, "conduction": 0.91}, "amorphous SiO₂": {"valence": -3.87, "conduction": 3.6}}, "HISS": {"Si₀.₇₅Ge₀.₂₅": {"valence": 0.0, "conduction": 1.17}, "amorphous SiO₂": {"valence": -4.4, "conduction": 4.15}}, "TASK": {"Si₀.₇₅Ge₀.₂₅": {"valence": 0.0, "conduction": 0.84}, "amorphous SiO₂": {"valence": -3.69, "conduction": 4.81}}, "r²SCAN": {"Si₀.₇₅Ge₀.₂₅": {"valence": 0.0, "conduction": 0.57}, "amorphous SiO₂": {"valence": -3.27, "conduction": 3.09}}, "G₀W₀ from HSE06, in the bulk crystal, on HSE06's scale, with no like correction to the defect's levels": {"known_error": "G₀W₀'s edges aren't shown to be better than the hybrids'. It has no vertex terms or vibrations, its gap of Si is 1.41 eV, or 26% over the 1.12 measured at room temperature, and a start from r²SCAN made seven crystals' gaps 6 to 15% narrower.", "Si₀.₇₅Ge₀.₂₅": {"valence": -0.55, "conduction": 0.63}}}, "lowest held charges as the Fermi level rises through the gap of Si₀.₇₅Ge₀.₂₅": {"HSE06": ["0"], "HISS": ["0"], "TASK": ["0"], "r²SCAN": ["0"]}, "charge_states": [{"charge": "0", "formation_energy_eV": {"HSE06": 3.69, "HISS": 3.87, "r²SCAN": 3.74}, "in_HSE06": {"net_spin_moment_mu_B": 0, "atoms": [{"atom": "Ge209", "bonds_angstrom": {"O177": 1.742, "O192": 1.771, "O173": 1.783, "Si97": 2.392}, "bond_angles_degrees": [100.3, 100.9, 103.0, 113.1, 118.9, 119.5], "iao_charge": 1.24}, {"atom": "Si97", "bonds_angstrom": {"O107": 1.593, "O197": 1.613, "O108": 1.622, "Ge209": 2.392}, "bond_angles_degrees": [92.7, 99.6, 111.5, 112.7, 117.2, 124.4], "iao_charge": 1.44, "iao_charge_in_the_clean_stack": 1.44}, {"atom": "Si102", "bonds_angstrom": {"H109": 1.466, "O197": 1.647, "Si94": 2.298, "Ge91": 2.33}, "bond_angles_degrees": [102.2, 103.1, 108.2, 109.9, 113.0, 120.3], "iao_charge": 0.71, "iao_charge_in_the_clean_stack": 0.02}], "new_bonds_angstrom": {"Si97–Ge209": 2.39, "Si102–O197": 1.65, "O173–Ge209": 1.78, "O177–Ge209": 1.74, "O192–Ge209": 1.77}, "broken_bonds_angstrom": {"Si97–Si102": 3.08}, "largest_move_of_a_host_atom_angstrom": {"within 5 Å": 2.14, "beyond": 1.54}, "included_correction_for_periodic_images_eV": -0.01, "near_atoms_angstrom": {"Ge209": [0.0, 0.0, 0.0], "O177": [0.47, 1.44, 0.86], "O192": [0.68, -1.48, 0.69], "O173": [-1.72, -0.11, 0.45], "Si97": [0.6, 0.62, -2.23], "O197": [-0.53, 1.77, -2.3], "Si122": [-2.39, -1.0, 1.62], "Si134": [-0.05, -2.74, 1.4], "Si124": [1.64, 2.1, 1.73], "O107": [0.49, -0.59, -3.26], "O179": [-1.62, -2.42, 1.66], "O108": [2.06, 1.2, -2.66], "O157": [3.09, 1.65, 1.14], "O149": [-2.27, -0.3, 3.07], "O114": [1.42, 1.59, 3.24], "O196": [-1.12, -3.27, -1.77], "O144": [-2.7, -1.3, -2.55], "Si102": [-1.38, 2.69, -3.37], "H109": [-2.32, 3.61, -2.72], "Si94": [-2.75, 1.31, -4.58], "Ge91": [0.07, 4.16, -4.46]}}, "change of HSE06's formation energy in a cell of twice the area, eV": 0.01, "higher_forms_without_the_electronic_search": {"HSE06": [{"eV_higher": 0.05, "net_spin_moment_mu_B": 0, "new_bonds_angstrom": {"O173–Ge209": 1.74, "O177–Ge209": 1.72, "O192–Ge209": 1.74, "O197–Ge209": 1.73}}], "r²SCAN": [{"eV_higher": 0.08, "net_spin_moment_mu_B": 0, "new_bonds_angstrom": {"O173–Ge209": 1.75, "O177–Ge209": 1.72, "O192–Ge209": 1.74, "O197–Ge209": 1.73}}, {"eV_higher": 1.61, "net_spin_moment_mu_B": 0, "new_bonds_angstrom": {"Si97–O177": 1.85, "O114–Ge209": 1.89, "O173–Ge209": 1.73, "O192–Ge209": 1.73, "O197–Ge209": 1.69}}]}}], "to_add_to_HSE06's_formation_energies_eV": {"with Si from amorphous SiO₂ that is in equilibrium with the element O": -8.58}, "charges_tried_and_not_held": {"r²SCAN": {"−1": "an electron lay in the stack's own empty states, wholly or in part", "−2": "an electron lay in the stack's own empty states, wholly or in part"}}, "agreement_of_the_functionals": {"formation_energies_of_one_sign": "1 of 1"}, "run_times": ["r²SCAN relaxation in our DFT code, 10 runs (208 atoms): 37 to 517 s each on 16 vCPUs (AMD EPYC, AMD EPYC 9755, Intel Xeon, Intel Xeon 6975P-C).", "search of the defect's forms with the learned potential PET-MAD, 2 runs (208 atoms): 171 to 284 s each on 16 vCPUs (Intel Xeon).", "r²SCAN single point with a search for lower states in our DFT code, 3 runs (208 atoms): 85 to 99 s each on 16 vCPUs (AMD EPYC).", "r²SCAN rough single points on the proposed forms in our DFT code, 2 runs (208 atoms): 177 to 204 s each on 16 vCPUs (Intel Xeon).", "relaxations with a learned potential, and not DFT, 2 runs (208 atoms): 7 to 8 s each on one shared H100.", "HSE06 relaxation in our DFT code, 3 runs (208 atoms): 221 to 482 s each on 16 vCPUs (AMD EPYC, Intel Xeon).", "HSE06 single point with a search for lower states in our DFT code (208 atoms): 34 s on one H100.", "HSE06 single point with a search for lower states in our DFT code (208 atoms): 595 s on 32 vCPUs (Intel Xeon).", "HISS single point with a search for lower states in our DFT code (208 atoms): 720 s on 32 vCPUs (Intel Xeon).", "HISS single point with a search for lower states in our DFT code (208 atoms): 58 s on one H200.", "TASK single point with a search for lower states in our DFT code, 2 runs (208 atoms): 91 to 110 s each on 16 vCPUs (AMD EPYC).", "HSE06 relaxation in our DFT code (416 atoms): 40 s on one H200.", "HSE06 relaxation in our DFT code (416 atoms): 1,535 s on 32 vCPUs (Intel Xeon)."]}